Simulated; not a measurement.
{"formula": "CsSnI3", "space_group": "Pnma", "property": "the gap and the moments in a hybrid functional", "method": {"name": "a hybrid functional, starting from the crystal as relaxed in r²SCAN+rVV10", "program": "dft", "settings": {"hybrid": "PBE0"}, "run_in": "PBE0", "as_run": ["The DFT code calculated the crystal as relaxed in r²SCAN+rVV10, with no atom moved, in PBE0, which has 25% exact exchange at every range, with the rest of exchange and correlation from PBE."], "in_general": "Bands and any moments are made self-consistent in the hybrid from the ground state's magnetic order, with atoms held and without spin–orbit coupling. The less a crystal screens, the more exact exchange it needs. In our tests against 125 nonmagnetic solids' measured gaps, HSE06 was mostly nearer where PBE0 gave under 5 eV, which averaged 0.5 too wide. PBE0 was nearer above. Beyond 6.5 eV both fell short. The DFT code gives the levels and the moments, and our own scripts find the band edges among them.", "caveats": ["Spin–orbit coupling, which is left out, may narrow this gap. In our tests on 207 iodides, pooled over methods from PBE and r²SCAN to hybrids and G₀W₀, it took 0.2 eV off the gap in the median, and up to 0.5.", "Two forms have this group. This is the yellow one, and the black perovskite is calculated apart."]}, "notes": ["The DFT code calculated the crystal as relaxed in r²SCAN+rVV10, with no atom moved, in PBE0, which has 25% exact exchange at every range, with the rest of exchange and correlation from PBE."], "values": {"band_gap_by_PBE0_in_eV": 3.33}, "structure": {"cell": {"a": 10.393, "b": 4.711, "c": 17.707}, "sites": [["Cs", "4c", 0.0856, 0.25, 0.1694], ["Sn", "4c", 0.3442, 0.25, 0.9383], ["I", "4c", 0.204, 0.25, 0.791], ["I", "4c", 0.3349, 0.25, 0.4993], ["I", "4c", 0.4678, 0.25, 0.1183]], "relaxed_in": "r²SCAN+rVV10", "starting_structure": "a measured one from the Crystallography Open Database"}, "notes_on_the_results": {"notes": ["Band gap (PBE0): 3.33 eV, indirect, from a point near k = (0, 0.17, 0) to a point near k = (0.46, 0, 0). The least direct gap is 3.40 eV, at a point near k = (0.34, 0, 0). Spin–orbit coupling, which is left out, may narrow this gap. In our tests on 207 iodides, pooled over methods from PBE and r²SCAN to hybrids and G₀W₀, it took 0.2 eV off the gap in the median, and up to 0.5. r²SCAN+rVV10's own gap is 2.30 eV, and its least direct gap is 2.37 eV. Here k is in the reciprocal axes of the conventional cell."]}, "run_times": {"this_calculation": ["PBE0 single point with band energies (20 atoms, 10 k-points, bands at 10 k-points): 43 s on 32 vCPUs (AMD EPYC)."]}}